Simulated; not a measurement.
{"formula": "Zr3Cu4", "space_group": "I4/mmm", "property": "optical response and colour of a metal", "method": {"name": "r²SCAN", "program": "dft", "known_error": "In our tests on 21 metals, its reflectance near 633 nm missed the measured one by 4 percentage points in the median, but by 19 to 28 in copper, TiN and AuAl₂, and in an earlier test by 38 in VN."}, "notes": ["The spectrum is that of independent particles, without local fields or spin–orbit coupling. The free electrons' damping isn't calculated, but taken as 0.1 eV. The transitions between bands are smeared by 0.1 eV, and their lifetimes, which would smooth peaks and dips, are left out.", "A reflectance is a flat surface's at normal incidence, and the colour is that of its mirror reflection in daylight. They and ε are means over polarisations. The film is free-standing and has that mean ε, and the sunlight is AM1.5G. The sphere is far smaller than the wavelength, and a value for a range is a mean over photon energy.", "r²SCAN puts the filled d bands of Cu too high, so any transitions from them begin too low, in a true metal by some tenths of an eV. These are the figures of the magnetic order that is given, and can change much with that order. The plasma energy and colour can be far off if the moments are false.", "The lowest plasmon is taken as the first energy at which ε₁ rises through zero with an ε₂ under 2, or under 5 if that zero is sharp. The strongest peak of energy loss can lie far higher. Over 8 eV ε₁ often grazes zero, so the plasmon can be many eV wide, and another zero could have counted. Its energy hasn't been tested against measurement."], "caution": "The crystal's structure or ground state is in some doubt; see the notes after the results.", "values": {"unscreened_plasma_energy_of_free_electrons_eV": 3.92, "least_unscreened_plasma_energy_over_polarisations_eV": 2.67, "polarisation_of_plasmon_and_onset": "across c", "lowest_plasmon_eV": 14.43, "interband_onset_eV": null, "reflectance_percent": {"450 nm": 57, "550 nm": 55, "633 nm": 55, "650 nm": 56}, "permittivity_at_633_nm": {"ε1": 3.9, "ε2": 26}, "interband_ε2": {"0.5 eV": 38, "0.75 eV": 24, "1 eV": 23, "1.25 eV": 25, "1.5 eV": 25, "2 eV": 25, "3 eV": 13, "5 eV": 9.8}, "colour_CIELAB": {"L*": 79, "a*": -1, "b*": -1, "C*": 1}, "sunlight_absorbed_by_an_opaque_piece_percent": 44, "daylight_through_a_10_nm_film_percent": 18, "width_of_hyperbolic_range_eV": 0.0, "absorption_of_a_small_sphere_in_water_um2_per_um3": {"400 to 700 nm": 13, "700 to 1350 nm": 4.6}, "mean_interband_ε2_from_800_to_2500_nm": 25}, "structure": {"cell": {"a": 3.298, "c": 21.187}, "sites": [["Zr", "2a", 0, 0, 0], ["Zr", "4e", 0, 0, 0.298], ["Cu", "4e", 0, 0, 0.1284], ["Cu", "4e", 0, 0, 0.4287]], "relaxed_in": "r²SCAN", "starting_structure": "a calculated one from the Alexandria database"}, "ground_state": {"method": "r²SCAN", "program": "dft", "energy_above_hull_meV_per_atom": 54, "magnetic_order": "ferromagnetic", "kind_of_order_is_decided_in_this_method": false}, "notes_on_the_results": {"notes": ["The free electrons' plasma energy is 3.92 eV (4.4 across c and 2.7 along c). The plasmon is given for light polarised across c, where the crystal conducts best. That polarisation's ε₁ first rises through zero at 0.95 eV, but with an ε₂ of 22 that is too damped to count as a plasmon. The lowest zero that is sharp, or has little loss, is the plasmon at 14.43 eV.", "Up to 8 eV, the mean ε₂ of the transitions between bands has a local peak of 28 at 1.7 eV. For light polarised across c, the ε₂ of the transitions between bands is already over 1 at 0.3 eV, the lowest energy that is looked at, so no onset is given. A clear window, in which it stays under 1 just above the plasmon, is looked for only where the plasmon lies under 5 eV.", "At 633 nm, depending on the polarisation, it reflects 54% across c and 58% along c, a contrast of 4 points.", "The absorption of a small sphere of it in water has no strong, clear peak between 0.5 and 5 eV, but rises to 54 μm² per μm³ by 5 eV. The sphere's plasmon needs ε₁ near −3.5 and a small ε₂.", "From 3.07 eV to 3.39 eV, ε₁ is negative for one polarisation and positive for another, and that is the widest of several such stretches. But to count as hyperbolic it has to be larger in size than ε₂ in both, and no such range is 0.05 eV wide. Within that stretch it comes nearest at 3.20 eV, where ε is 0.37 + 14i across c and −2.1 + 11i along c.", "The remaining notes are on the crystal's structure and ground state.", "The magnetic order is undecided, since the lowest states are too close to rank with confidence. DFT often gives a metal weak moments that the real one lacks, so this one's may not be real."]}, "run_times": {"this_property": ["r²SCAN single point with independent-particle optics (7 atoms, 1,024 k-points, 512-point k-mesh for the optics, 107 bands, k·p interpolation between the k-points, spin-polarised): 2.3 min on 4 vCPUs (AMD EPYC)."]}}